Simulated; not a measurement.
{"formula": "C", "crystal": "diamond", "space_group": "Fd-3m", "property": "how much a point defect lowers the lattice thermal conductivity", "of": {"defect": "Al on C's site", "site": "8a (0.125, 0.125, 0.125)", "charge": 1, "unpaired_electrons": 2, "guest's_distance_from_that_site_in_r²SCAN_Å": 0.01, "masses_amu": {"Al": 27.0, "C": 12.0}, "1e20_per_cm3_as_percent_of_the_atoms": 0.056}, "series": ["Defects on C's site in diamond, at a charge of +1, as scatterers of heat", "Al on C's site in diamond, at each charge, as a scatterer of heat", "Al on C's site in different crystals, at a charge of +1, as a scatterer of heat"], "method": {"programs": "VASP 6.6.1 for the forces, phono3py 4.13 for three-phonon scattering and the Boltzmann equation, FourPhonon 1.3 for four-phonon scattering, and our own scripts for the sum over the three lowest branches, isotope scattering (by Tamura's formula), relaxations, force constants and T-matrix", "steps": ["The defect's spin and starting structure were taken from a separate search of ours in VASP, among several structures. By that search's energies in r²SCAN, set against HSE06's band edges, this is its stable charge for Fermi levels from 0 to 0.45 eV above the valence-band top, in a gap of 5.3 eV.", "It was relaxed in r²SCAN in supercells of 64 and 216 sites, and from r²SCAN's structure in HSE06 and in PBEsol in 64, each at that method's own lattice constants, in a uniform background charge, with its spin held. Its distances and stretching constants are given for the large supercell in r²SCAN, and for the small one in the other two. ", "In each of those, force constants were calculated for the guest and its first neighbours, and for any far-moved or spin-bearing atoms and their neighbours, by moves of ±0.02 Å, with symmetry used for equivalent atoms. In r²SCAN's small supercell that was done for the nearest 17 atoms, out to about the second neighbours, and every method takes the outer ones' part from there. HSE06 and PBEsol take the change from the small supercell to the large one from r²SCAN. Further out, to about 7 Å, the change in the force constants comes from the defect's strain and the pure crystal's third-order constants.", "Each phonon's rate of scattering is the T-matrix's, which holds to all orders for one defect in an endless crystal (after Mingo and others, 2010). It's averaged over the defect's orientations, multiplied by the concentration, and added to the phonon's other rates. A rate that is given for a frequency is a weighted mean over the phonons within about 12% of it, each scaled to it as the fourth power (or within about 20% and as the square, for the pure crystal's). So near a sharp resonance it can be far from the rate at that very frequency. Mass and bonds interfere, so their separate parts don't add up to the whole. A resonance here is a frequency at which one scattering channel's phase shift rises through an odd multiple of π/2, where that channel scatters as strongly as it can. It may be sharp or very broad, and is counted only if the shift goes on by at least 0.1π before it falls back. The shifts are found with the crystal's spectrum smoothed over about 0.2% of its highest frequency, so a resonance that needs a sharper feature of that spectrum, such as a flat band's edge, isn't counted. In 200 tests on coarser grids of frequencies and wavevectors, 96% gave the same result within 3%. In the others the lowest resonance moved by up to 60%, or was found on only one grid.", "The pure crystal was relaxed in each method, at 0 K and with no thermal expansion. HSE06's was relaxed in r²SCAN with the hybrid's change in the forces and stress added, as found in a supercell of 64 atoms.", "Its harmonic force constants come from moving each atom by ±0.02 Å, in r²SCAN in a supercell of 216 atoms. HSE06's and PBEsol's are those, plus the method's own difference from r²SCAN in 64 atoms. Each supercell has one k-point, away from Γ, and a cutoff of 420 eV.", "Its third- and fourth-order constants were fitted to the forces in small, randomly shaken supercells, in r²SCAN and in PBEsol. HSE06 has no fit of its own. It takes r²SCAN's, with the third order multiplied by 1.06, the ratio of the two methods' cubic forces in one shaken supercell.", "The conductivity is the lattice's alone, with three-phonon, four-phonon and natural isotope scattering, and is a mean over directions unless one is named. Relaxation times were summed over a mesh of 29,791 wavevectors, except in the three lowest branches, which our own script summed over 6,000 distinct ones that crowd towards Γ. There the three- and four-phonon rates are interpolated, with the three-phonon ones near Γ calculated on meshes two and four times as fine. For longer waves than were calculated, both are taken to fall as the square of the frequency. What the full solution of the Boltzmann equation adds to the relaxation times' result was taken from a mesh of 9,261 wavevectors, and the tunnelling between branches was added."], "known_error": "This method missed our pass mark against measurements at 300 K. For 11 impurities that give few free carriers, r²SCAN's added thermal resistivity is typically off by a factor of 1.6, either way, where the mark was 1.5. The worst three are off by 2.5 to 3, and the conductivity itself typically by 22%. Of 21 pairs of their samples that differ clearly, 15 are in the right order. A twelfth impurity gave no result. It's much worse for dopants that give free carriers. For five in Si, 3C-SiC and GaN, the measured added resistivity is typically four times r²SCAN's, and can be far more, probably because the carriers' own scattering is left out. So these values aren't those of a crystal with that many free carriers. The change in the force constants is cut off beyond the nearest atoms, in every method alike. Against r²SCAN's own forces for a frozen sound wave, on ten dopants, that put the bonds' part of the scattering off by about 10% in the middle of the acoustic band, and by a typical factor of 1.5 (2.7 at worst) at the lowest frequencies tested, either way. Against published calculations of 12 defects, r²SCAN's added resistivity is within 40% for nine. For three shallow dopants it's about two to four times smaller than theirs, which we haven't explained."}, "results": {"r²SCAN": {"mean_conductivity_at_300_K_without_free_carriers_W_per_m_K": {"pure": 2250, "1e17 per cm³": 2230, "1e18 per cm³": 2080, "1e19 per cm³": 1420, "1e20 per cm³": 588, "1e21 per cm³": 214}, "defects_per_cm3_that_lower_it_by": {"a tenth": 1.4e+18, "half": 2.1e+19}, "with_1e20_defects_per_cm3": {"fall_at_300_K_percent": 74, "added_thermal_resistivity_at_300_K_m_K_per_kW": 1.3, "conductivity_at_300_K_with_part_of_the_scattering_W_per_m_K": {"the change of mass alone": 1010, "the change of the bonds alone": 672}, "other_conductivities_W_per_m_K": {"at 200 K": {"pure": 4770, "with_defects": 1160}, "at 400 K": {"pure": 1540, "with_defects": 470}, "at 600 K": {"pure": 964, "with_defects": 393}, "with boundaries that limit free paths to 20 nm, at 300 K": {"pure": 77.9, "with_defects": 60.0}, "with boundaries that limit free paths to 100 nm, at 300 K": {"pure": 314, "with_defects": 153}, "with boundaries that limit free paths to 1000 nm, at 300 K": {"pure": 1220, "with_defects": 305}}, "below_which_half_of_the_heat_is_carried_by_relaxation_times_at_300_K": {"frequency_THz": {"pure": 14}, "free_path_nm": {"pure": 500}}, "mean_scattering_rates_of_phonons_at_300_K_per_ns": {"4 THz": {"by_the_defects": 0.6, "by_their_mass_alone": 0.071, "by_their_bonds_alone": 0.51, "in_the_pure_crystal": 4.3}, "6 THz": {"by_the_defects": 3.7, "by_their_mass_alone": 0.42, "by_their_bonds_alone": 2.8, "in_the_pure_crystal": 8.7}, "8 THz": {"by_the_defects": 20, "by_their_mass_alone": 1.6, "by_their_bonds_alone": 10, "in_the_pure_crystal": 13}, "12 THz": {"by_the_defects": 280, "by_their_mass_alone": 18, "by_their_bonds_alone": 96, "in_the_pure_crystal": 19}, "16 THz": {"by_the_defects": 160, "by_their_mass_alone": 95, "by_their_bonds_alone": 220, "in_the_pure_crystal": 21}, "24 THz": {"by_the_defects": 120, "by_their_mass_alone": 56, "by_their_bonds_alone": 110, "in_the_pure_crystal": 40}}}, "lowest_resonance": {"frequency_THz": 11}, "the_guest's_neighbours": [{"to": "1 C", "distance_Å": 1.76, "stretching_constant_eV_per_Å2": 29.4}, {"to": "3 C", "distance_Å": 1.8, "stretching_constant_eV_per_Å2": 18.1}], "C's_neighbours_in_the_pure_crystal": [{"to": "4 C", "distance_Å": 1.54, "stretching_constant_eV_per_Å2": 13.8}], "principal_stiffnesses_against_moving_that_atom_alone_eV_per_Å2": {"Al": [29.9, 29.9, 42.1], "C in the pure crystal": [46.2, 46.2, 46.2]}}, "HSE06": {"mean_conductivity_at_300_K_without_free_carriers_W_per_m_K": {"pure": 2510, "1e17 per cm³": 2490, "1e18 per cm³": 2310, "1e19 per cm³": 1570, "1e20 per cm³": 651, "1e21 per cm³": 234}, "defects_per_cm3_that_lower_it_by": {"a tenth": 1.3e+18, "half": 2e+19}, "with_1e20_defects_per_cm3": {"fall_at_300_K_percent": 74, "added_thermal_resistivity_at_300_K_m_K_per_kW": 1.1, "conductivity_at_300_K_with_part_of_the_scattering_W_per_m_K": {"the change of mass alone": 1150, "the change of the bonds alone": 740}, "other_conductivities_W_per_m_K": {"at 200 K": {"pure": 5440, "with_defects": 1280}, "at 400 K": {"pure": 1700, "with_defects": 517}, "at 600 K": {"pure": 1060, "with_defects": 432}, "with boundaries that limit free paths to 20 nm, at 300 K": {"pure": 79.3, "with_defects": 61.4}, "with boundaries that limit free paths to 100 nm, at 300 K": {"pure": 323, "with_defects": 158}, "with boundaries that limit free paths to 1000 nm, at 300 K": {"pure": 1300, "with_defects": 317}}, "below_which_half_of_the_heat_is_carried_by_relaxation_times_at_300_K": {"frequency_THz": {"pure": 14}, "free_path_nm": {"pure": 580}}, "mean_scattering_rates_of_phonons_at_300_K_per_ns": {"4 THz": {"by_the_defects": 0.61, "by_their_mass_alone": 0.067, "by_their_bonds_alone": 0.51, "in_the_pure_crystal": 3.3}, "6 THz": {"by_the_defects": 3.8, "by_their_mass_alone": 0.39, "by_their_bonds_alone": 2.8, "in_the_pure_crystal": 6.9}, "8 THz": {"by_the_defects": 23, "by_their_mass_alone": 1.5, "by_their_bonds_alone": 10, "in_the_pure_crystal": 11}, "12 THz": {"by_the_defects": 250, "by_their_mass_alone": 16, "by_their_bonds_alone": 120, "in_the_pure_crystal": 17}, "16 THz": {"by_the_defects": 160, "by_their_mass_alone": 92, "by_their_bonds_alone": 210, "in_the_pure_crystal": 19}, "24 THz": {"by_the_defects": 120, "by_their_mass_alone": 55, "by_their_bonds_alone": 110, "in_the_pure_crystal": 38}}}, "lowest_resonance": {"frequency_THz": 10}, "the_guest's_neighbours": [{"to": "1 C", "distance_Å": 1.75, "stretching_constant_eV_per_Å2": 30.7}, {"to": "3 C", "distance_Å": 1.81, "stretching_constant_eV_per_Å2": 19.7}], "C's_neighbours_in_the_pure_crystal": [{"to": "4 C", "distance_Å": 1.53, "stretching_constant_eV_per_Å2": 15.6}], "principal_stiffnesses_against_moving_that_atom_alone_eV_per_Å2": {"Al": [29.1, 29.1, 42.6], "C in the pure crystal": [48.9, 48.9, 48.9]}}, "PBEsol": {"mean_conductivity_at_300_K_without_free_carriers_W_per_m_K": {"pure": 2220, "1e17 per cm³": 2200, "1e18 per cm³": 2060, "1e19 per cm³": 1420, "1e20 per cm³": 589, "1e21 per cm³": 207}, "defects_per_cm3_that_lower_it_by": {"a tenth": 1.4e+18, "half": 2.2e+19}, "with_1e20_defects_per_cm3": {"fall_at_300_K_percent": 74, "added_thermal_resistivity_at_300_K_m_K_per_kW": 1.2, "conductivity_at_300_K_with_part_of_the_scattering_W_per_m_K": {"the change of mass alone": 1030, "the change of the bonds alone": 668}, "other_conductivities_W_per_m_K": {"at 200 K": {"pure": 4770, "with_defects": 1140}, "at 400 K": {"pure": 1510, "with_defects": 474}, "at 600 K": {"pure": 934, "with_defects": 395}, "with boundaries that limit free paths to 20 nm, at 300 K": {"pure": 79.5, "with_defects": 61.5}, "with boundaries that limit free paths to 100 nm, at 300 K": {"pure": 319, "with_defects": 157}, "with boundaries that limit free paths to 1000 nm, at 300 K": {"pure": 1210, "with_defects": 309}}, "below_which_half_of_the_heat_is_carried_by_relaxation_times_at_300_K": {"frequency_THz": {"pure": 14}, "free_path_nm": {"pure": 490}}, "mean_scattering_rates_of_phonons_at_300_K_per_ns": {"4 THz": {"by_the_defects": 0.7, "by_their_mass_alone": 0.076, "by_their_bonds_alone": 0.59, "in_the_pure_crystal": 4.1}, "6 THz": {"by_the_defects": 4.4, "by_their_mass_alone": 0.44, "by_their_bonds_alone": 3.3, "in_the_pure_crystal": 8.2}, "8 THz": {"by_the_defects": 26, "by_their_mass_alone": 1.8, "by_their_bonds_alone": 12, "in_the_pure_crystal": 13}, "12 THz": {"by_the_defects": 240, "by_their_mass_alone": 21, "by_their_bonds_alone": 120, "in_the_pure_crystal": 19}, "16 THz": {"by_the_defects": 160, "by_their_mass_alone": 90, "by_their_bonds_alone": 200, "in_the_pure_crystal": 22}, "24 THz": {"by_the_defects": 110, "by_their_mass_alone": 53, "by_their_bonds_alone": 99, "in_the_pure_crystal": 42}}}, "lowest_resonance": {"frequency_THz": 10}, "the_guest's_neighbours": [{"to": "1 C", "distance_Å": 1.76, "stretching_constant_eV_per_Å2": 28.7}, {"to": "3 C", "distance_Å": 1.81, "stretching_constant_eV_per_Å2": 19.9}], "C's_neighbours_in_the_pure_crystal": [{"to": "4 C", "distance_Å": 1.54, "stretching_constant_eV_per_Å2": 14.2}], "principal_stiffnesses_against_moving_that_atom_alone_eV_per_Å2": {"Al": [29.2, 29.2, 40.4], "C in the pure crystal": [45.1, 45.1, 45.1]}}}, "agreement": "At 300 K, 1e20 of these defects per cm³ lower the mean conductivity by 74% in r²SCAN, 74% in HSE06 and 74% in PBEsol. So the methods agree closely on the added resistivity, whose largest value is 1.10 times the smallest. Beside that of the C that it replaces, the guest's mean stiffness is 26% lower in r²SCAN, 31% lower in HSE06 and 27% lower in PBEsol. In every method the change of the bonds alone scatters more than that of mass. The lowest resonance is at 11 THz in r²SCAN, 10 THz in HSE06 and 10 THz in PBEsol.", "structure": {"host": {"cell_in_Å": {"r²SCAN": {"a": 3.561}, "HSE06": {"a": 3.543}, "PBEsol": {"a": 3.555}}, "sites_in_r²SCAN": [["C", "8a", 0.125, 0.125, 0.125]], "origin_choice": 2, "starting_structure": "a measured one from the Crystallography Open Database"}, "the_guest's_place_in_r²SCAN_as_fractions_of_the_cell": [0.123, 0.127, 0.127], "nearby_atoms_in_r²SCAN_in_Å_from_the_guest_with_x_along_a_and_y_in_the_plane_of_a_and_b": [["Al", 0.0, 0.0, 0.0], ["C", -1.01, 1.01, 1.01], ["C", 1.05, -1.05, 1.02], ["C", 1.05, 1.02, -1.05], ["C", -1.02, -1.05, -1.05], ["C", -1.8, -1.81, -0.02], ["C", 1.81, 1.8, -0.02], ["C", 0.02, 1.8, -1.81], ["C", -1.8, -0.02, -1.81], ["C", 0.02, -1.81, 1.8], ["C", 1.81, -0.02, 1.8], ["C", -0.02, 1.81, 1.81], ["C", -1.81, 0.02, 1.81], ["C", -1.81, 1.81, 0.02], ["C", 0.0, -1.82, -1.82], ["C", 1.82, 0.0, -1.82], ["C", 1.82, -1.82, 0.0]]}, "notes": {"on all the methods": ["These values are for this defect alone, spread at random, with no clusters or precipitates. The higher concentrations may be far more than the crystal can dissolve.", "A charged defect comes with free carriers or with other defects that balance its charge, and their own scattering is left out, as is any heat that carriers conduct. For a shallow dopant, the free carriers can scatter more than the dopant does.", "Scattering by the defect's spin, or by its hopping between equivalent distortions, is left out.", "Spin–orbit coupling is left out.", "In r²SCAN, the added resistivity at 1e20 per cm³ changes by 0.99% without the finest mesh of wavevectors, by relaxation times, and by 5.5% if the second neighbours' own force constants come from the strain alone.", "The pure crystal's own force constants and scattering rates were calculated once beforehand, in 65 core-hours, which the runs below leave out.", "VASP prints its BRMIX warning once in a charged cell's first, rough run, since that starts from neutral atoms' density. That one is harmless."], "on r²SCAN": ["Its highest filled level lies only 0.38 eV below the lowest empty one of that spin. The force constants are sensitive to that gap, and phonons may also scatter by exciting the electrons, which is left out."]}, "run_times": ["r²SCAN relaxation in VASP, 2 runs (64 to 216 atoms): 347 to 815 s each on 32 vCPUs (AMD EPYC).", "r²SCAN relaxation in VASP, 2 runs (64 atoms): 36 to 124 s each on 16 vCPUs (Intel Xeon).", "r²SCAN force constants in VASP (64 atoms): 675 s on 16 vCPUs (AMD EPYC).", "the change in the force constants, and the supercell's stability, 4 runs: 1 to 2 s each on 4 vCPUs (AMD EPYC, Intel Xeon).", "r²SCAN force constants in VASP, 3 runs (216 atoms): 961 to 1,176 s each on 32 vCPUs (AMD EPYC).", "the T-matrix, and the Boltzmann equation in phono3py, 3 runs: 315 to 440 s each on 16 vCPUs (AMD EPYC, Intel Xeon).", "the scattering's phase shifts, for any resonances, 3 runs: 74 to 92 s each on 16 vCPUs (AMD EPYC, Intel Xeon).", "HSE06 relaxation in VASP (64 atoms): 276 s on 16 vCPUs (AMD EPYC).", "HSE06 single point, with the orbitals' phases, in VASP (64 atoms): 141 s on 16 vCPUs (AMD EPYC).", "HSE06 force constants in VASP (64 atoms): 1,382 s on 16 vCPUs (Intel Xeon).", "PBEsol relaxation in VASP (64 atoms): 77 s on 16 vCPUs (Intel Xeon).", "PBEsol force constants in VASP (64 atoms): 296 s on 16 vCPUs (Intel Xeon)."]}